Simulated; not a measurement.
{"formula": "C12H10Br3N2Sb", "space_group": "P-1", "property": "band gap", "method": {"name": "HSE06, without phonons or spin–orbit coupling, but for the values that name the coupling", "program": "dft", "known_error": "In our tests on 150 semiconductors to which it gave 1 to 4 eV, HSE06 missed the measured gap by 0.3 eV on average, and was up to about 1 eV too narrow in ionic ones."}, "notes": ["The change that spin–orbit coupling makes to the gap is from HSE06 made self-consistent with it.", "Coordinates of k are in the reciprocal axes of the conventional cell."], "values": {"band_gap_eV": 2.46, "gap_type": "indirect", "valence_top_at": "zone-boundary point k = (0, 0.5, 0.5)", "conduction_bottom_at": "zone-boundary point k = (0, 0, 0.5)", "least_direct_gap_eV": 2.55, "least_direct_gap_at": "zone-boundary point k = (0, 0, 0.5)", "band_gap_with_spin_orbit_eV": 2.43, "least_direct_gap_with_spin_orbit_eV": 2.52}, "structure": {"cell": {"a": 9.009, "b": 9.096, "c": 9.814, "alpha": 67.01, "beta": 80.75, "gamma": 76.36}, "sites": [["N", "2i", 0.13, 0.0819, 0.2173], ["N", "2i", 0.2356, 0.2642, 0.735], ["H", "2i", 0.0357, 0.7435, 0.732], ["H", "2i", 0.091, 0.3612, 0.8775], ["H", "2i", 0.1455, 0.4262, 0.2586], ["H", "2i", 0.2675, 0.5275, 0.8865], ["H", "2i", 0.3095, 0.9191, 0.1651], ["H", "2i", 0.3295, 0.4975, 0.3166], ["H", "2i", 0.3941, 0.1797, 0.5927], ["H", "2i", 0.4122, 0.667, 0.4061], ["H", "2i", 0.4275, 0.6829, 0.8514], ["H", "2i", 0.5077, 0.0777, 0.1473], ["C", "2i", 0.0856, 0.2219, 0.2412], ["C", "2i", 0.1881, 0.3154, 0.2363], ["C", "2i", 0.202, 0.3605, 0.8147], ["C", "2i", 0.2792, 0.0324, 0.1844], ["C", "2i", 0.3015, 0.4526, 0.8195], ["C", "2i", 0.3446, 0.265, 0.2039], ["C", "2i", 0.3713, 0.2579, 0.6566], ["C", "2i", 0.3882, 0.1209, 0.1749], ["C", "2i", 0.4395, 0.4671, 0.2602], ["C", "2i", 0.4454, 0.4448, 0.7401], ["C", "2i", 0.4612, 0.3529, 0.2001], ["C", "2i", 0.4783, 0.3442, 0.6572], ["Sb", "2i", 0.0495, 0.0812, 0.7701], ["Br", "2i", 0.0943, 0.682, 0.4459], ["Br", "2i", 0.1817, 0.7729, 0.0213], ["Br", "2i", 0.2364, 0.9584, 0.5936]], "relaxed_in": "r²SCAN+rVV10", "starting_structure": "a measured one from the Crystallography Open Database"}, "ground_state": {"method": "r²SCAN+rVV10", "program": "dft", "energy_above_hull_meV_per_atom": 221, "band_gap_eV": 1.81, "band_gap_with_spin_orbit_eV": 1.78, "magnetic_order": "none"}, "run_times": {"this_property": ["HSE06 single point with band energies, 2 runs (56 atoms): 33 s (8 k-points, bands at 2 k-points) and 49 s (12 k-points, bands at 6 k-points) on 32 vCPUs (AMD EPYC).", "HSE06+SOC single point with band energies (56 atoms, 8 k-points, bands at 2 k-points): 10 min on 8 vCPUs (AMD EPYC).", "Together these used 2.1 vCPU-hours."]}}